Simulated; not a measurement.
{"formula": "Sc4Bi2AsTe", "space_group": "P2/m", "property": "plasma frequency and Fermi velocity", "method": {"name": "r²SCAN+rVV10", "program": "The DFT code and BoltzTraP2 26.3.1", "known_error": "In our tests on 28 metals, its plasma frequencies missed the measured ones by 13% in the median and were mostly too high, most of all in the magnets Fe and FeSn, at 1.7 and 2.6 times the measured."}, "notes": ["BoltzTraP2 interpolated the bands from 732 irreducible k-points. The sums over the Fermi surface are at 300 K, without spin–orbit coupling. The plasma frequency is Drude's, unscreened. All electrons are taken to have one mean free path λ, which isn't calculated. Correlations that make electrons heavier are left out."], "values": {"plasma_frequency_eV": 3.36, "rms_fermi_velocity_1e5_m_per_s": 5.73, "resistivity_times_mean_free_path_1e-16_ohm_m2": 25.3, "lowest_plasma_frequency_eV": 3.24, "highest_plasma_frequency_eV": 3.46, "resistivity_times_mean_free_path_along_best_axis_1e-16_ohm_m2": 24.8, "resistivity_times_mean_free_path_along_worst_axis_1e-16_ohm_m2": 26.2}, "structure": {"cell": {"a": 7.121, "b": 4.095, "c": 7.15, "beta": 109.14}, "sites": [["Sc", "2m", 0.2297, 0, 0.7305], ["Sc", "2n", 0.2372, 0.5, 0.2602], ["Bi", "1a", 0, 0, 0], ["Bi", "1e", 0.5, 0.5, 0], ["As", "1f", 0, 0.5, 0.5], ["Te", "1g", 0.5, 0, 0.5]], "relaxed_in": "r²SCAN+rVV10", "starting_structure": "a calculated one from the Alexandria database"}, "ground_state": {"method": "r²SCAN+rVV10", "program": "dft", "energy_above_hull_meV_per_atom": 65, "magnetic_order": "none"}, "notes_on_the_results": {"notes": ["The plasma frequency is 3.46 eV along b, 3.37 at 12° from the normal to the bc plane and 3.24 at 12° from c, with a root mean square of 3.36. On their own k-mesh, these sums have 0.32 states per eV and atom at the Fermi level.", "The resistivity times λ is 24.8 × 10⁻¹⁶ Ω m² along b, 24.9 at 11° from the normal to the bc plane and 26.2 at 11° from c, with a harmonic mean of 25.3."]}, "run_times": {"this_property": ["r²SCAN+rVV10 single point with band energies, 5 runs (8 atoms, 240 k-points): from 6 s (bands at 113 k-points) to 21 s (bands at 732 k-points) on 16 vCPUs (AMD EPYC), summing to 61 s.", "BoltzTraP2, band interpolation and Boltzmann transport, 3 runs (8 atoms, 6 bands): from 3 s (113 irreducible k-points) to 5 s (732 irreducible k-points) on 4 vCPUs (AMD EPYC), summing to 11 s.", "Together these used 17 vCPU-minutes."]}}